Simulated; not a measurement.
{"formula": "Cs2NaTlI4", "space_group": "P2/m", "property": "orbital make-up of the electronic states", "method": {"name": "r²SCAN+rVV10, with Löwdin's projections of the states", "program": "our DFT code", "known_error": "In our tests on 61 crystals, our DFT code and VASP agreed within 0.05 eV on a centre and 1 point on a share nine times in ten, but another choice of orbitals often changes a share by 10 to 60% of itself, and typically moves a centre by 0.1 eV, or by 0.3 for an early metal's d and 0.7 for a metal's p."}, "notes": ["Our DFT code projects the states on free atoms' orbitals, made orthogonal by Löwdin's method, and our own script averages over energy, so counts and shares are approximate.", "A shell's centre is the mean energy of the middle 80% of its filled states, over all its element's atoms, and its marks are the means around their 10% and 90% points. Its count includes its share of the bonds, so a formally empty shell has one too.", "Energies are from the valence-band top, and states are counted down to −17 eV. A shell may have gaps between its marks, so its centre is a mean and needn't be a level. Weight in a distant band can pull a mark far out, and the centre too.", "The shares of the highest filled and the lowest empty state are means over any states that are degenerate with them. Those within 0.3 eV can differ, since a flatter band nearby can outweigh that state.", "The rest of the states lies in shells that aren't named, such as most elements' outer s, or in no orbital, as between the atoms. Most metals' empty p shells aren't projected on, so their neighbours' counts and shares take in part of that weight.", "The empty d shell of Cs isn't projected on, so the other atoms' shares take in part of that weight.", "These states are calculated without spin–orbit coupling, which would split Cs 5p, I 5p and Tl 6p.", "The remaining notes are on the crystal's structure and ground state.", "Without spin–orbit coupling, the gap in r²SCAN+rVV10 of a halide of Tl or Pb is typically about 10% too narrow.", "With spin–orbit coupling a gap in r²SCAN+rVV10 is usually too narrow, so it needn't be nearer the real one than the gap without."], "structure": {"cell": {"a": 8.759, "b": 5.005, "c": 8.908, "beta": 108.64}, "sites": [["Cs", "1a", 0, 0, 0], ["Cs", "1e", 0.5, 0.5, 0], ["Na", "1f", 0, 0.5, 0.5], ["Tl", "1g", 0.5, 0, 0.5], ["I", "2m", 0.2251, 0, 0.709], ["I", "2n", 0.248, 0.5, 0.2856]], "relaxed_in": "r²SCAN+rVV10", "starting_structure": "a calculated one from the Alexandria database"}, "values": {"filled_shells": {"Cs 5p": {"electrons_per_atom": 6.0, "centre_eV": -7.65, "lower_mark_eV": -7.8, "upper_mark_eV": -7.4}, "Tl 6s": {"electrons_per_atom": 2.0, "centre_eV": -3.66, "lower_mark_eV": -4.4, "upper_mark_eV": -0.1}, "Tl 6p": {"electrons_per_atom": 1.0, "centre_eV": null, "lower_mark_eV": null, "upper_mark_eV": -1.2}, "I 5p": {"electrons_per_atom": 5.6, "centre_eV": -1.16, "lower_mark_eV": -2.0, "upper_mark_eV": -0.6}}, "shares_within_0.3_eV_of_the_valence_band_top_percent": {"I 5p": 75, "Tl 6s": 22, "the rest": 3}, "shares_within_0.3_eV_of_the_conduction_band_bottom_percent": {"Tl 6p": 62, "I 5p": 7, "the rest": 31}, "shares_of_the_highest_filled_state_percent": {"I 5p": 75, "Tl 6s": 22, "the rest": 2}, "shares_of_the_lowest_empty_state_percent": {"Tl 6p": 62, "I 5p": 6, "the rest": 32}}, "ground_state": {"method": "r²SCAN+rVV10", "program": "our DFT code", "energy_above_hull_meV_per_atom": 54, "magnetic_order": "none"}, "notes_on_the_results": {"notes": ["Part of Tl 6p lies far down, among the s bands, which pull its lower mark down to −11.4 eV, and can pull its centre too, which comes out at −3.00 eV, so neither is given as a value.", "The highest energy at which Cs 5p holds most of the states is −7.39 eV, and the next band begins 2.90 eV above that."]}, "run_times": {"this_property": ["Our DFT code, r²SCAN+rVV10 single point with density of states (8 atoms, 45 k-points, 539-point k-mesh for the density of states): 20 s on 16 vCPUs (Intel Xeon)."]}}